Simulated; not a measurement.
{"formula": "ZnSeO3", "space_group": "Pnma", "property": "electric field gradients and quadrupole couplings", "method": {"name": "r²SCAN", "program": "dft", "known_error": "In our tests on 74 crystals, 83 quadrupole couplings of various elements lay typically 10% from the measured ones, and within 25% four times in five, though small ones can be far off."}, "notes": ["The gradients are for atoms at rest. Vzz is the tensor's principal value of largest size. A coupling is the size of eQVzz/h, for the isotope's tabulated quadrupole moment Q (Stone, IAEA, INDC(NDS)-0833, 2021). A site's number counts its element's sites in the structure's order.", "The remaining notes are on the crystal's structure and ground state.", "A real form can lie above another if it is made at high pressure or temperature. DFT can also misrank two forms, as r²SCAN puts rutile above anatase, and hcp Co above bcc.", "The gap in r²SCAN is typically 20 to 30% too narrow, by our tests."], "caution": "The crystal's structure or ground state is in some doubt; see the notes after the results.", "structure": {"cell": {"a": 5.929, "b": 7.661, "c": 5.046}, "sites": [["Zn", "4a", 0, 0, 0], ["Se", "4c", 0.0271, 0.25, 0.484], ["O", "4c", 0.0743, 0.25, 0.8203], ["O", "8d", 0.1878, 0.0777, 0.3679]], "relaxed_in": "r²SCAN", "starting_structure": "a calculated one from the Materials Project"}, "values": {"sites": {"Zn": {"Vzz_1e21_V_per_m2": -4.22, "asymmetry": 0.75, "Vzz_axis": "towards a neighbouring O", "isotope": "67Zn", "quadrupole_coupling_size_MHz": 12.5, "highest_NQR_line_MHz": 3.44}, "Se": {"Vzz_1e21_V_per_m2": -36.8, "asymmetry": 0.1}, "O1": {"Vzz_1e21_V_per_m2": 13.5, "asymmetry": 0.66, "isotope": "17O", "quadrupole_coupling_size_MHz": 8.35, "highest_NQR_line_MHz": 2.34}, "O2": {"Vzz_1e21_V_per_m2": 12.9, "asymmetry": 0.65, "isotope": "17O", "quadrupole_coupling_size_MHz": 7.99, "highest_NQR_line_MHz": 2.24}}}, "ground_state": {"method": "r²SCAN", "program": "dft", "energy_above_hull_meV_per_atom": 44, "magnetic_order": "none"}, "notes_on_the_results": {"notes": ["The remaining notes are on the crystal's structure and ground state.", "The crystal lies 44 meV per atom above another structure of this formula, a measured one (COD 9017370) in space group Pbca."]}, "run_times": {"this_property": ["r²SCAN single point with electric field gradients (20 atoms, 180 k-points): 20 s on 4 vCPUs (AMD EPYC)."]}}